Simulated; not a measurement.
{"title": "H* + H* → H₂(g), at neighbouring atoms of two dimers in one row (Si–H and Si–H) on Si(001)-2×1, with one Ge atom in the nearest like top site that isn't bonded to the site", "sort": "recombinative desorption", "process": "epitaxy on Si from the vapour, or its doping, pretreatment or contamination", "equation": "H* + H* → H₂(g)", "surface": "Si(001)-2×1, with one Ge atom in the nearest like top site that isn't bonded to the site: rows of dimers, eight to a cell. It is clean but for the reacting site. The site is neighbouring atoms of two dimers in one row (Si and Si), which each bear H. In the equation, * marks a group on the surface.", "series": [{"series": "recombinative desorption, as a guest atom changes (reaction: H* + H* → H₂(g); crystal: Si; face: (001)-2×1; cover of the other sites: none; at neighbouring atoms of two dimers in one row (Si–H and Si–H))", "what_changes": "a guest atom", "here": "with one Ge atom in the nearest like top site that isn't bonded to the site"}, {"series": "recombinative desorption, as the site changes (reaction: H* + H* → H₂(g); crystal: Si; face: (001)-2×1; cover of the other sites: none; a guest atom: with one Ge atom in the nearest like top site that isn't bonded to the site)", "what_changes": "the site", "here": "at neighbouring atoms of two dimers in one row (Si–H and Si–H)"}, {"series": "recombinative desorption, as the reaction changes (crystal: Si; face: (001)-2×1; cover of the other sites: none; site: neighbouring atoms of two dimers in one row; a guest atom: with one Ge atom in the nearest like top site that isn't bonded to the site)", "what_changes": "the reaction", "here": "H* + H* → H₂(g), at neighbouring atoms of two dimers in one row (Si–H and Si–H)"}, {"series": "recombinative desorption, as the cover of the other sites changes (reaction: H* + H* → H₂(g); crystal: Si; face: (001)-2×1; a guest atom: with one Ge atom in the nearest like top site that isn't bonded to the site; at neighbouring atoms of two dimers in one row (Si–H and Si–H))", "what_changes": "the cover of the other sites", "here": "none"}], "method": {"slab": "The slab has 7 atomic layers, and was built at the bulk's r²SCAN+rVV10 lattice constants. Its lowest two layers are held, as is the underside's ending of H. The top's reconstruction and cover were chosen, and weren't tested against others. For this record DFT relaxed all but the 64 held atoms of the slab's 146 (GeSi₁₁₁H₃₄), in a periodic cell of 15.37 by 15.37 Å at 90° (2.36 nm²) that is 25 Å high.", "dft": "Plane-wave PAW DFT in our DFT code, with a cutoff of 510 eV (around which the plane waves fade out), the single k-point (0.25, 0.25), Gaussian smearing of 0.02 eV and a dipole correction. Each gas is one molecule in a box, at the same cutoff. Structures were converged on r²SCAN+rVV10's own forces, to 0.03 eV/Å unless a doubt says otherwise, by our optimiser, in which a learned potential only chooses the next point. Each energy is then a single point with a search for lower electronic states, magnetic ones included. The values in HSE06-D3(BJ), rev-vdW-DF2 and RPBE are such single points on r²SCAN+rVV10's structures, and not those methods' own minima or saddles. RPBE has no dispersion term, so can put a state that dispersion binds, as it does a large adsorbed molecule, far too high.", "search": "Paths were searched with the potential PET-MAD (PET-MAD-S 1.6, learned from r²SCAN without spin), with D3(BJ) added. From 1 choice of reacting atoms it relaxed 96 poses with the bonds half made, tried to climb from 2 of them to saddles, and drove the bonds from 10 other starts, and found 12 paths, repeats included. One of the lowest paths was then tried in DFT. Each saddle has a negative curvature in DFT, and was followed down on both sides. A lower path, or another reaction altogether, may exist.", "zero_point_terms": "They are harmonic, from the vibrations of 9 atoms at and around the reacting bonds, with all the others held. Each is for r²SCAN+rVV10's own states, and needn't suit a method whose value is between others."}, "known_errors": ["This sort of step missed our check against measurements. Against 6 measured barriers to the desorption of H₂ from Si, Ge and diamond, and of HCl and HBr from Ge, with zero-point terms added and the lowest of our mechanisms for each, r²SCAN+rVV10 was off by 0.33 eV on average (15% of their mean size), and too high in 4. On the same structures the error was 0.34 eV (15%) in HSE06-D3(BJ), 0.43 eV (19%) in rev-vdW-DF2, 0.49 eV (21%) in RPBE. Of 8 differences over 0.3 eV between those cases, r²SCAN+rVV10 had the right sign in 8, and was off by 0.63 eV (39%) on average. Most of the references rest on desorption peaks with an assumed prefactor, and are uncertain by about 15%. The largest misses, on diamond, are each for one mechanism. ", "In 94 random steps of this kind, a second search with two to four times the tries found a path more than 0.1 eV lower, or one with no barrier, in 6, where barriers averaged 1.0 eV. Six slower ones hadn't ended, and neither search can find a mechanism that wasn't among its routes.", "On our structures, mostly of non-metals, VASP's single points repeated 133 of r²SCAN+rVV10's barriers to 0.008 eV on average (1% of their mean size), and 159 reaction energies to 0.012 eV (1%). A finer k-mesh moved such values by under 0.01 eV on average (under 1%), and by 0.17 eV at most.", "Energies are electronic ones, extrapolated to no smearing, with no zero-point, thermal or entropy terms and no spin–orbit coupling. They hold for this slab and coverage, and the slab's size wasn't varied for this case."], "doubts": ["Some of these results are doubtful; see the notes after them."], "reacting_bonds": {"site_and_mechanism": "the two groups join and leave", "bonds_to_form": ["H145–H146"], "bonds_to_break": ["Si11–H145", "Si15–H146"]}, "outcome": "One saddle was found on the path.", "values": [{"quantity": "barrier", "definition": "The energy of the saddle less that of the surface before the step.", "eV": {"r²SCAN+rVV10": 2.26, "HSE06-D3(BJ)": 2.22, "rev-vdW-DF2": 2.01, "RPBE": 2.05}, "agreement": "The slab's 3 methods with dispersion span 0.25 eV, or 11% of r²SCAN+rVV10's value.", "zero_point_term_to_add_eV": {"r²SCAN+rVV10": -0.1}}, {"quantity": "reverse barrier", "definition": "The energy of the saddle less that of the path's end.", "eV": {"r²SCAN+rVV10": 0.13, "HSE06-D3(BJ)": 0.14, "rev-vdW-DF2": 0.06, "RPBE": 0.14}, "agreement": "The slab's 3 methods with dispersion span 0.08 eV, or 62% of r²SCAN+rVV10's value.", "zero_point_term_to_add_eV": {"r²SCAN+rVV10": 0.03}}, {"quantity": "reaction energy", "definition": "The energy of the products apart less that of the surface before the step. It's negative where the step releases energy. The surface after is the lowest of 3 relaxed forms.", "eV": {"HSE06-D3(BJ)": 1.84, "rev-vdW-DF2": 1.49, "RPBE": 1.35}, "zero_point_term_to_add_eV": {"r²SCAN+rVV10": -0.16}}, {"quantity": "reaction energy before anything leaves", "definition": "The energy of the path's end less that of the surface before the step.", "eV": {"r²SCAN+rVV10": 2.12, "HSE06-D3(BJ)": 2.09}, "zero_point_term_to_add_eV": {"r²SCAN+rVV10": -0.13}}, {"quantity": "desorption energy of what leaves", "definition": "The energy of the products apart less that of the path's end. It includes the surface's relaxation afterwards, and no barrier to it was searched for.", "eV": {"r²SCAN+rVV10": -0.17, "HSE06-D3(BJ)": -0.24}, "zero_point_term_to_add_eV": {"r²SCAN+rVV10": -0.04}}], "rate_constants": {"about": "log₁₀ of rates in s⁻¹ over one saddle at one site, by harmonic transition-state theory. Each takes its method's energies, and r²SCAN+rVV10's quantum vibrations of the atoms that the zero-point terms cover, with those under 50 cm⁻¹ raised to that. The spread is that of the methods with dispersion. It isn't the whole error, since tunnelling, other paths, anharmonic motion and the other atoms' entropy are left out. None is given where a barrier is too low for the theory, or from a molecule that the method binds by under 3kT. They haven't been checked against measurements, and aren't rates of growth or etching.", "tables": [{"of": "From the surface before the step over the saddle.", "rates": [{"celsius": 400, "log10_per_second": {"r²SCAN+rVV10": -2.5, "HSE06-D3(BJ)": -2.3, "rev-vdW-DF2": -0.7, "RPBE": -1.0}, "spread_in_decades": 1.8}, {"celsius": 600, "log10_per_second": {"r²SCAN+rVV10": 1.3, "HSE06-D3(BJ)": 1.5, "rev-vdW-DF2": 2.7, "RPBE": 2.4}, "spread_in_decades": 1.4}, {"celsius": 800, "log10_per_second": {"r²SCAN+rVV10": 3.7, "HSE06-D3(BJ)": 3.8, "rev-vdW-DF2": 4.8, "RPBE": 4.6}, "spread_in_decades": 1.1}, {"celsius": 1000, "log10_per_second": {"r²SCAN+rVV10": 5.3, "HSE06-D3(BJ)": 5.5, "rev-vdW-DF2": 6.3, "RPBE": 6.1}, "spread_in_decades": 1.0}]}]}, "notes": ["HSE06-D3(BJ)'s values are less sure, since the program warned of the surface before the step, the saddle, the path's end and the surface after the step (dispersion reference change)."], "states": {"about": "All of these are r²SCAN+rVV10's, unless a key names another method. An atom's number is its place in the cell, and a bonded neighbour is any atom within about 1.3 times the sum of the covalent radii, which at a saddle can be a mere contact. Energies count from the surface before the step, with any arriving gas far away. An imaginary wavenumber is from DFT's curvature along a direction that the optimiser's model gave, so its size is a lower limit. Stiff vibrations are the harmonic ones above 1300 cm⁻¹, of the atoms around the reacting bonds alone. Bader's charges are left out where their basins were doubtful, and on a slab with covalent bonds between like atoms, where their signs can mislead. Löwdin's are on another scale, and are too positive by the electrons that their orbitals miss, as their mean shows. Atoms' moments are Hirshfeld's. A slab's gap and edges are those of the whole thin slab at its k-points, surface states and underside included, so they aren't the material's own. Those points omit Γ, so they can overstate even the slab's gap, and serve only to compare states. Where a molecule has no bound empty level, its LUMO is a state of its box. The dipole is the whole cell's, and is positive where its positive end is on top.", "in_order": [{"state": "the surface before the step", "is": "a minimum", "energy_eV": 0.0, "lengths_Å": {"H145–H146": 3.87, "Si11–H145": 1.49, "Si15–H146": 1.49}, "stiff_vibrations_per_cm": [2161, 2168], "bonded_neighbours_Å": {"Si11": "H145 1.49, Si27 2.35, Si23 2.35, Si12 2.40", "Si15": "H146 1.49, Si31 2.35, Si27 2.36, Si16 2.39", "H145": "Si11 1.49", "H146": "Si15 1.49"}, "loewdin_charges_e": {"Si11": 0.17, "Si15": 0.17, "H145": -0.04, "H146": -0.04, "mean of all atoms": 0.04}, "moments_muB": {"cell": 0.0, "Si12": 0.55}, "gap_eV": {"r²SCAN+rVV10": 0.58, "HSE06-D3(BJ)": 0.94}, "band_edges_from_the_vacuum_eV": {"r²SCAN+rVV10": {"highest_filled": -5.21, "lowest_empty": -4.62}, "HSE06-D3(BJ)": {"highest_filled": -5.35, "lowest_empty": -4.41}}, "dipole_e_Å": -0.2}, {"state": "the path's start", "is": "a minimum", "energy_eV": 0.0, "lengths_Å": {"H145–H146": 3.87, "Si11–H145": 1.49, "Si15–H146": 1.49}}, {"state": "the saddle", "is": "a saddle", "energy_eV": 2.26, "lengths_Å": {"H145–H146": 0.82, "Si11–H145": 2.21, "Si15–H146": 2.2}, "angles_deg": {"Si11–H145–H146": 131, "Si15–H146–H145": 131}, "imaginary_wavenumber_per_cm": 288, "stiff_vibrations_per_cm": [2937], "bonded_neighbours_Å": {"Si11": "Si27 2.32, Si23 2.36, Si12 2.36", "Si15": "Si27 2.33, Si31 2.36, Si16 2.37", "H145": "H146 0.82", "H146": "H145 0.82"}, "loewdin_charges_e": {"Si11": 0.07, "Si15": 0.01, "H145": 0.01, "H146": 0.02, "mean of all atoms": 0.04}, "moments_muB": {"cell": 0.0, "Si16": -0.52, "Si12": 0.52, "Si11": -0.14, "Si15": 0.14}, "gap_eV": {"r²SCAN+rVV10": 0.5, "HSE06-D3(BJ)": 0.83}, "dipole_e_Å": -0.21}, {"state": "the path's end", "is": "a minimum", "energy_eV": 2.12, "lengths_Å": {"H145–H146": 0.74, "Si11–H145": 3.27, "Si15–H146": 3.26}, "stiff_vibrations_per_cm": [4365], "bonded_neighbours_Å": {"Si11": "Si12 2.32, Si27 2.32, Si23 2.33", "Si15": "Si16 2.33, Si31 2.33, Si27 2.34", "H145": "H146 0.74", "H146": "H145 0.74"}, "loewdin_charges_e": {"Si11": 0.04, "Si15": 0.03, "H145": 0.04, "H146": 0.03, "mean of all atoms": 0.04}, "moments_muB": {"cell": 0.0, "Si12": 0.45, "Si15": 0.44, "Si11": -0.43}, "gap_eV": {"r²SCAN+rVV10": 0.5, "HSE06-D3(BJ)": 0.83}, "dipole_e_Å": -0.21}, {"state": "the surface after the step", "is": "a minimum", "bonded_neighbours_Å": {"Si11": "Si23 2.32, Si27 2.33, Si12 2.34", "Si15": "Si16 2.34, Si31 2.38, Si27 2.38"}, "loewdin_charges_e": {"Si11": 0.24, "Si15": -0.12, "mean of all atoms": 0.04}, "gap_eV": {"r²SCAN+rVV10": 0.59, "HSE06-D3(BJ)": 0.97}, "band_edges_from_the_vacuum_eV": {"r²SCAN+rVV10": {"highest_filled": -5.34, "lowest_empty": -4.74}, "HSE06-D3(BJ)": {"highest_filled": -5.5, "lowest_empty": -4.53}}, "dipole_e_Å": -0.3}, {"state": "the leaving gas", "is": "a molecule of H₂", "lengths_Å": {"H145–H146": 0.74}, "stiff_vibrations_per_cm": [4426], "bonded_neighbours_Å": {"H145": "H146 0.74", "H146": "H145 0.74"}, "loewdin_charges_e": {"H145": 0.04, "H146": 0.04, "mean of all atoms": 0.04}, "homo_lumo_gap_eV": {"r²SCAN+rVV10": 10.91, "HSE06-D3(BJ)": 11.49}}]}, "structures": {"about": "Positions in Å of the reacting groups and the atoms that hold them, with the vacuum along +z. The slab is periodic in its plane, so two bonded atoms may be printed a cell apart. The minima and saddles are r²SCAN+rVV10's.", "the path's start": "Si11 8.36 7.67 14.98; Si12 10.76 7.69 14.93; Si15 8.43 11.52 14.99; Si16 10.82 11.55 14.92; Si23 7.79 5.70 13.81; Si27 7.78 9.61 13.78; Si31 7.78 13.42 13.75; H145 7.86 7.69 16.38; H146 7.89 11.56 16.38", "the saddle": "Si11 8.40 7.73 14.85; Si12 10.76 7.70 14.89; Si15 8.42 11.45 15.00; Si16 10.79 11.54 14.89; Si23 7.78 5.69 13.85; Si27 7.77 9.63 13.68; Si31 7.77 13.39 13.82; H145 8.16 9.12 16.54; H146 8.15 9.93 16.57", "the path's end": "Si11 8.43 7.64 14.83; Si12 10.75 7.67 14.90; Si15 8.47 11.54 14.91; Si16 10.79 11.57 14.86; Si23 7.79 5.65 13.81; Si27 7.76 9.62 13.80; Si31 7.78 13.44 13.75; H145 8.26 9.17 17.72; H146 8.25 9.92 17.72"}, "notes_on_the_results": {"doubts": ["In at least one state a bare dimer is flat, with opposed spins, where the clean face's are buckled. ", "The products apart lie below the path's end, so the surface or the molecule has rearranged, and the desorption energy is no plain binding energy."]}, "run_times": ["relaxations with the learned potential PET-MAD and D3(BJ) (146 atoms): 69 s on 8 vCPUs (AMD EPYC).", "r²SCAN+rVV10 relaxation in our DFT code, with the learned potential PET-MAD choosing the steps, 10 runs (144 to 146 atoms): 66 to 349 s each on 16 vCPUs (AMD EPYC).", "r²SCAN+rVV10 single point in our DFT code, with a search for lower electronic states, 13 runs (144 to 146 atoms): 157 to 480 s each on 16 vCPUs (AMD EPYC, Intel Xeon).", "search for the step's paths with the learned potential PET-MAD and D3(BJ) (146 atoms): 736 s on 16 vCPUs (AMD EPYC).", "r²SCAN+rVV10 search for saddles and their ends in our DFT code, with the learned potential PET-MAD choosing the steps (146 atoms): 915 s on 16 vCPUs (AMD EPYC).", "r²SCAN+rVV10 relaxation of a molecule in our DFT code, with the learned potential PET-MAD choosing the steps (2 atoms): 18 s on 8 vCPUs (Intel Xeon).", "r²SCAN+rVV10 single point of a molecule in our DFT code, with a search for lower electronic states (2 atoms): 39 s on 8 vCPUs (Intel Xeon).", "rev-vdW-DF2 single point of a molecule in our DFT code, with a search for lower electronic states (2 atoms): 11 s on 8 vCPUs (AMD EPYC).", "RPBE single point of a molecule in our DFT code, with a search for lower electronic states (2 atoms): 8 s on 8 vCPUs (AMD EPYC).", "HSE06-D3(BJ) single point of a molecule in our DFT code, with a search for lower electronic states (2 atoms): 12 s on 8 vCPUs (AMD EPYC).", "rev-vdW-DF2 single point in our DFT code, with a search for lower electronic states (146 atoms): 175 s on 16 vCPUs (Intel Xeon).", "RPBE single point in our DFT code, with a search for lower electronic states (146 atoms): 114 s on 16 vCPUs (AMD EPYC).", "HSE06-D3(BJ) single point in our DFT code, with a search for lower electronic states (146 atoms): 19 s on one H200.", "rev-vdW-DF2 single points on 3 structures in our DFT code, with a search for lower electronic states (146 atoms): 652 s on 16 vCPUs (AMD EPYC).", "RPBE single points on 3 structures in our DFT code, with a search for lower electronic states (146 atoms): 442 s on 16 vCPUs (AMD EPYC).", "HSE06-D3(BJ) single points on 3 structures in our DFT code, with a search for lower electronic states (146 atoms): 65 s on one H200.", "r²SCAN+rVV10 force constants by finite differences in our DFT code, 4 runs (144 to 146 atoms): 521 to 3,217 s each on 16 vCPUs (AMD EPYC).", "r²SCAN+rVV10 force constants by finite differences in our DFT code (2 atoms): 27 s on 8 vCPUs (AMD EPYC)."]}